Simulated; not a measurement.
{"formula": "Ba6TeS5", "space_group": "C2/m", "property": "Bader charges", "method": {"name": "r²SCAN+rVV10, with Bader's analysis of the density", "program": "our DFT code", "known_error": "In our tests on over 100 crystals, our DFT code's and VASP's mean charges of an element differed by 0.01 e in the median, and by about 0.3 e at most, in perchlorates, where our DFT code's match a calculation with all the electrons."}, "notes": ["A Bader charge is not an oxidation state: in a salt it's usually smaller, and in an alloy it also counts how the atoms share the space.", "Our own script averages the atoms' charges, and gives any maximum of the density on a bond between two like atoms of a non-metal or metalloid to those atoms.", "The values leave out spin–orbit coupling.", "The remaining notes are on the crystal's structure and ground state.", "The gap in r²SCAN+rVV10 is typically 20 to 30% too narrow, by our tests.", "With spin–orbit coupling a gap in r²SCAN+rVV10 is usually too narrow, so it needn't be nearer the real one than the gap without."], "values": {"mean_charges_e": {"Ba": 1.45, "Te": -1.37, "S": -1.47}, "mean_basin_volumes_Å3": {"Ba": 28.2, "Te": 50.5, "S": 38.4}}, "structure": {"cell": {"a": 7.965, "b": 13.789, "c": 7.955, "beta": 109.55}, "sites": [["Ba", "4i", 0.2614, 0, 0.7402], ["Ba", "8j", 0.2397, 0.3255, 0.7443], ["Te", "2a", 0, 0, 0], ["S", "2d", 0, 0.5, 0.5], ["S", "4g", 0, 0.333, 0], ["S", "4h", 0, 0.1642, 0.5]], "relaxed_in": "r²SCAN+rVV10", "starting_structure": "a calculated one from the Alexandria database"}, "ground_state": {"method": "r²SCAN+rVV10", "program": "our DFT code", "energy_above_hull_meV_per_atom": 27, "magnetic_order": "none"}, "run_times": {"this_property": ["Our DFT code, r²SCAN+rVV10 single point with Bader charges (12 atoms, 96 k-points): 16 s on 16 vCPUs (AMD EPYC)."]}}